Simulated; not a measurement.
{"formula": "Hf4Sn2CN", "space_group": "P-3m1", "property": "optical response and colour of a metal", "method": {"name": "r²SCAN", "program": "dft", "known_error": "In our tests on 21 metals, its reflectance near 633 nm missed the measured one by 4 percentage points in the median, but by 19 to 28 in copper, TiN and AuAl₂, and in an earlier test by 38 in VN."}, "notes": ["The spectrum is that of independent particles, without local fields or spin–orbit coupling. The free electrons' damping isn't calculated, but taken as 0.1 eV. The transitions between bands are smeared by 0.1 eV, and their lifetimes, which would smooth peaks and dips, are left out.", "A reflectance is a flat surface's at normal incidence, and the colour is that of its mirror reflection in daylight. They and ε are means over polarisations. The film is free-standing and has that mean ε, and the sunlight is AM1.5G. The sphere is far smaller than the wavelength, and a value for a range is a mean over photon energy. The dip is the lowest clear local minimum from 390 to 750 nm, and its place is only rough.", "The lowest plasmon is taken as the first energy at which ε₁ rises through zero with an ε₂ under 2, or under 5 if that zero is sharp. The strongest peak of energy loss can lie far higher. Over 8 eV ε₁ often grazes zero, so the plasmon can be many eV wide, and another zero could have counted. Its energy hasn't been tested against measurement."], "structure": {"cell": {"a": 3.293, "c": 14.441}, "sites": [["Hf", "2d", "1/3", "2/3", 0.0859], ["Hf", "2d", "1/3", "2/3", 0.4147], ["Sn", "2d", "1/3", "2/3", 0.7485], ["C", "1a", 0, 0, 0], ["N", "1b", 0, 0, 0.5]], "relaxed_in": "r²SCAN", "starting_structure": "a calculated one, made by putting other elements into a structure from the Materials Project or the Crystallography Open Database and relaxing it with the learned potential PET-OMat"}, "values": {"unscreened_plasma_energy_of_free_electrons_eV": 5.25, "least_unscreened_plasma_energy_over_polarisations_eV": 2.99, "polarisation_of_plasmon_and_onset": "across c", "lowest_plasmon_eV": 16.9, "interband_onset_eV": null, "reflectance_percent": {"450 nm": 51, "550 nm": 48, "633 nm": 49, "650 nm": 50}, "permittivity_at_633_nm": {"ε1": 1.3, "ε2": 16}, "dip_in_reflectance": {"wavelength_nm": 550, "reflectance_percent": 48}, "interband_ε2": {"0.5 eV": 53, "0.75 eV": 32, "1 eV": 30, "1.25 eV": 24, "1.5 eV": 18, "2 eV": 16, "3 eV": 15, "5 eV": 9.9}, "colour_CIELAB": {"L*": 75, "a*": 1, "b*": -3, "C*": 3}, "sunlight_absorbed_by_an_opaque_piece_percent": 42, "daylight_through_a_10_nm_film_percent": 27, "width_of_hyperbolic_range_eV": 0.0, "absorption_of_a_small_sphere_in_water_um2_per_um3": {"400 to 700 nm": 15, "700 to 1350 nm": 6.3}, "mean_interband_ε2_from_800_to_2500_nm": 30}, "ground_state": {"method": "r²SCAN", "program": "dft", "energy_above_hull_meV_per_atom": 34, "magnetic_order": "none"}, "notes_on_the_results": {"notes": ["The free electrons' plasma energy is 5.25 eV (6.1 across c and 3.0 along c). The plasmon is given for light polarised across c, where the crystal conducts best. That polarisation's ε₁ first rises through zero at 2.15 eV, but with an ε₂ of 16 that is too damped to count as a plasmon. The lowest zero that is sharp, or has little loss, is the plasmon at 16.90 eV.", "For light polarised across c, the ε₂ of the transitions between bands is already over 1 at 0.3 eV, the lowest energy that is looked at, so no onset is given. A clear window, in which it stays under 1 just above the plasmon, is looked for only where the plasmon lies under 5 eV.", "At 633 nm, by axis, ε is −1.2 + 17i across c and 6.2 + 15i along c. Depending on the polarisation, it reflects 52% across c and 44% along c, a contrast of 9 points by the unrounded values.", "The absorption of a small sphere of it in water has no strong, clear peak between 0.5 and 5 eV, but rises to 53 μm² per μm³ by 5 eV. The sphere's plasmon needs ε₁ near −3.5 and a small ε₂.", "From 2.54 eV to 5.00 eV, ε₁ is negative for one polarisation and positive for another, and that is the widest of several such stretches. But to count as hyperbolic it has to be larger in size than ε₂ in both, and no such range is 0.05 eV wide. Within that stretch it comes nearest at 4.44 eV, where ε is −2.2 + 9.2i across c and 4.4 + 12i along c."]}, "run_times": {"this_property": ["r²SCAN single point with independent-particle optics (8 atoms, 441 k-points, 134 bands, k·p interpolation between the k-points): 82 s on 4 vCPUs (AMD EPYC)."]}}